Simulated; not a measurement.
{"formula": "Mo2Ir3Zn", "space_group": "P4/mmm", "property": "Bader charges", "method": {"name": "r²SCAN, with Bader's analysis of the density", "program": "our DFT code", "known_error": "In our tests on over 100 crystals, our DFT code's and VASP's mean charges of an element differed by 0.01 e in the median, and by about 0.3 e at most, in perchlorates, where our DFT code's match a calculation with all the electrons."}, "notes": ["Sites are numbered by element in the order of the structure's list, and are given only where an element's atoms differ by 0.05 e or more.", "A Bader charge is not an oxidation state: in a salt it's usually smaller, and in an alloy it also counts how the atoms share the space.", "Our own script averages the atoms' charges, and gives any maximum of the density on a bond between two like atoms of a non-metal or metalloid to those atoms.", "Electrons between the atoms, as in an electride, count as an atom's unless the density has a maximum there.", "The values leave out spin–orbit coupling."], "values": {"mean_charges_e": {"Mo": 0.94, "Ir": -0.8, "Zn": 0.5}, "charges_of_unlike_sites_e": {"Ir1": -0.88, "Ir2": -0.75}, "mean_basin_volumes_Å3": {"Mo": 12.4, "Ir": 17.1, "Zn": 10.2}}, "structure": {"cell": {"a": 2.795, "c": 11.06}, "sites": [["Mo", "2g", 0, 0, 0.175], ["Ir", "1c", 0.5, 0.5, 0], ["Ir", "2h", 0.5, 0.5, 0.3387], ["Zn", "1b", 0, 0, 0.5]], "relaxed_in": "r²SCAN", "starting_structure": "a calculated one from the Alexandria database"}, "ground_state": {"method": "r²SCAN", "program": "our DFT code", "energy_above_hull_meV_per_atom": 13, "magnetic_order": "none"}, "run_times": {"this_property": ["Our DFT code, r²SCAN single point with Bader charges (6 atoms, 972 k-points): 21 s on 4 vCPUs (AMD EPYC)."]}}